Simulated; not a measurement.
{"formula": "BaSr2Cr2O8", "space_group": "C2", "property": "piezoelectric response", "method": {"name": "r²SCAN+U (U = 1 eV on Cr), from the Berry phases and stresses of strained cells, the Born charges and the vibrations at Γ, at 0 K", "program": "dft", "known_error": "In our tests of r²SCAN on three crystals like wurtzite, d₃₃ was 2 to 20% from the measured one, and a soft crystal's coefficients, or those whose electrons' and atoms' parts largely cancel, can be much further off; none of those tests was on a magnet."}, "notes": ["The remaining notes are on the crystal's structure and ground state.", "r²SCAN+U can choose the wrong magnetic order, or give one to a crystal that really has none.", "With a U, an order of the d orbitals can distort a crystal far more than it really does."], "caution": "The crystal's structure or ground state is in some doubt; see the notes after the results.", "structure": {"cell": {"a": 9.695, "b": 5.607, "c": 7.567, "beta": 115.17}, "sites": [["Ba", "2a", 0, 0, 0], ["Sr", "4c", 0.2042, 0.0135, 0.6134], ["Cr", "4c", 0.0916, 0.511, 0.7741], ["O", "4c", 0.0181, 0.2647, 0.3136], ["O", "4c", 0.0205, 0.7559, 0.3153], ["O", "4c", 0.1734, 0.5322, 0.0204], ["O", "4c", 0.2258, 0.5072, 0.6852]], "relaxed_in": "r²SCAN+U (U = 1 eV on Cr)", "starting_structure": "a calculated one, made by putting other elements into a structure from the Materials Project or the Crystallography Open Database and relaxing it with the learned potential PET-OMat"}, "values": {"largest_longitudinal_e_C_per_m2": null, "largest_longitudinal_d_pC_per_N": null, "largest_shear_d_pC_per_N": null, "size_of_hydrostatic_d_pC_per_N": null, "largest_longitudinal_g_mV_m_per_N": null, "largest_thickness_coupling_k2_percent": null, "largest_shear_thickness_coupling_k2_percent": null, "largest_clamped_film_e31f_C_per_m2": null, "largest_harvesting_figure_GPa": null, "e_C_per_m2": null, "d_pC_per_N": null}, "ground_state": {"method": "r²SCAN+U", "program": "dft", "energy_above_hull_meV_per_atom": 1, "magnetic_order": "ferromagnetic", "kind_of_order_is_decided_in_this_method": false}, "notes_on_the_results": {"notes": ["No reliable coefficients were found. A vibration at Γ is imaginary, at 75i cm⁻¹, so in r²SCAN+U the crystal would distort, unless zero-point motion or heat holds it. The response to a strain is given only at a minimum. That vibration's kinetic energy is 100% O. Moving the atoms along the vibration at 75i cm⁻¹ would lower the space group to P1.", "The remaining notes are on the crystal's structure and ground state.", "The crystal's relaxation began in space group R-3m with 13 atoms in the primitive cell, and didn't keep that symmetry.", "The magnetic order is undecided, since the lowest states are too close to rank with confidence.", "The gap depends on the order: in r²SCAN+U and on the same k-points, another state, with opposed spins and no net moment, has a gap that is 0.12 eV wider.", "In our tests on oxides of tetravalent or pentavalent Cr, so narrow a gap in r²SCAN with a U was typically a quarter of HSE06's. So it may be several times too narrow, though the only one that we could set against measurement was too wide."]}, "run_times": {"this_property": ["r²SCAN+U finite-difference Γ-point phonons with their ground state (13 atoms, 192 k-points, spin-polarised): 12 min on 16 vCPUs (AMD EPYC).", "r²SCAN+U single point with Berry-phase polarisation, 40 runs (13 atoms, 245 k-points, spin-polarised): 18 to 94 s each on 16 vCPUs (AMD EPYC), summing to 29 min.", "HSE06 single point (13 atoms, 48 k-points, spin-polarised): 3.5 min on 16 vCPUs (AMD EPYC).", "HSE06 DFPT permittivity and Born charges with their ground state (13 atoms, 48 k-points, further k-points of its own for the field's response, spin-polarised): 4.6 min on 32 vCPUs (AMD EPYC).", "Together these used 14 vCPU-hours."]}}